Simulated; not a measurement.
{"material": "amorphous SiO₂/largely crystalline HfO₂ with an oxide layer of 75% Pm and 25% Eu", "family": "dipole layers between amorphous silica and largely crystalline hafnia", "design": {"dopant": "Eu", "codopant": "Pm", "share": 75}, "added_cations_1e14_per_cm2": {"Eu": 1.81, "Pm": 5.44}, "method": "Learned potentials made this structure. NEP89 quenched the two films, and PET-MAD relaxed them, and then, with every mass set to 25 u, melted the middle of the stack at 5000 K, held it at 3200 K for 4.5 ps, cooled it to 1400 K in 9 ps and then to 100 K, and relaxed it. r²SCAN in VASP at 420 eV (PAW, Γ point, dipole correction) then relaxed it for up to 12 steps, towards 0.12 eV/Å. Atoms tagged 0 stayed where the potentials put them, and those tagged 2 moved as one body. A threshold shift is the vacuum step of a blank, which is the same stack with a layer of HfO₂, less this stack's. The learned potential is poor for open 4f shells, so it melted Y in place of Eu, and only the DFT relaxation tells the two apart. There Eu is trivalent, with its 4f electrons held in the core, so their levels are left out of the gap. The learned potential is poor for open 4f shells, so it melted La in place of Pm, and only the DFT relaxation tells the two apart. There Pm is trivalent, with its 4f electrons held in the core, so their levels are left out of the gap. Our DFT code has no PAW file of Eu, Gd or Yb with 4f in the core, so VASP calculated these cells. The undoped ones are our DFT code's.", "check_against_measurements": "This method missed its check: for six elements, differences between mean shifts were 0.32 V off, where 0.25 was allowed and predicting no change gives 0.44. That supports a large change's direction, and not its size. The other quantities are unchecked. No measured shift was compared for Eu. No measured shift was compared for Pm.", "limits": "There is no silicon channel, gate metal or fixed charge, and the layer was put at the interface by hand. The potentials have no explicit long-range electrostatics. PET-MAD's energies favour large dipoles more than r²SCAN's do, so it probably exaggerates differences between layers. The slab's free faces can set its gap. The melt's height is fixed by an assumed volume for each oxide, which the added thickness mostly repeats.", "note": "This is one small glass. Its step scatters from glass to glass by 0.6 to 1.2 V, depending on the layer, so only the mean of many is a prediction. A state's shares are of its weight inside VASP's PAW spheres, and another division would give other shares.", "caution": "Some of these results are doubtful; see the notes after them.", "zero_of_the_shifts": "The blank only adds HfO₂ to HfO₂, which should shift nothing, yet its vacuum step lies 0.26 ± 0.05 V from that of the stack with no layer, for an unknown cause. So the zero of these shifts is unsure by about that much, and those from the blank were mostly more negative than the measured ones.", "threshold_shift_of_all_cells_V": {"mean": -0.5, "standard_error": 0.063, "cells": 128, "mean_from_the_stack_with_no_layer": -0.236}, "r2SCAN": {"vacuum_step_hafnia_less_silica_eV": 0.63, "slab_gap_eV": 3.443, "highest_filled_state_shares": {"O": 0.94, "Si": 0.0, "Hf": 0.06, "Pm": 0.0, "Eu": 0.0}, "lowest_empty_state_shares": {"O": 0.55, "Si": 0.39, "Hf": 0.01, "Pm": 0.01, "Eu": 0.03}, "threshold_shift_V": -2.256, "largest_force_left_eV_per_angstrom": 0.078, "dopants": {"Eu": {"effective_coordination_number": 5.31, "oxygen_bond_angstrom": 2.298, "share_of_its_oxygens_on_Si": 0.44, "share_of_its_oxygens_on_Hf": 0.67}, "Pm": {"effective_coordination_number": 5.1, "oxygen_bond_angstrom": 2.34, "share_of_its_oxygens_on_Si": 0.36, "share_of_its_oxygens_on_Hf": 0.84}}, "Si_O_Si_bridges": 42, "oxygens_on_one_Si": 12, "O_O_bonds": 0}, "structure_from_the_learned_potentials": {"cell_angstrom": [10.5, 10.5, 30.0], "elements": "O Si O O O O O O O O O O O Si Si Si O O Si Si O O O O Si Si O Si Si O Si O Si O O O O Si O Si Si O O O Si O O O O O Si O O O O O O O Si O Si O Si O O Si Si Si Si O O O O Hf O O O Hf O O O Hf O O Hf O O Hf Hf O O Hf O O O O Hf O O O O Hf Hf O Hf O Hf Hf O Hf O O O Hf O O Hf O O Hf O O O Hf Hf O Hf O O O O Hf Hf O O Hf O O O O O Hf O O O Pm O O Pm O O O O O Eu O Pm Pm Pm O O O Pm Eu", "tags": "10011000111011110011001000001110011011000111110101101001111000011100110012112122211122112221111112212122222121121222112122112111221221122111222111111111111111111111", "positions_angstrom": [[8.05, 0.123, 12.002], [8.002, 7.991, 6.38], [7.133, 3.147, 7.751], [7.825, 6.561, 9.861], [9.624, 3.31, 10.743], [8.863, 3.274, 5.843], [6.727, 7.056, 5.993], [1.797, 2.548, 8.83], [1.33, 7.055, 13.598], [6.571, 0.407, 15.989], [2.381, 6.011, 11.154], [3.029, 1.208, 6.916], [0.099, 0.453, 12.789], [6.907, 0.909, 11.262], [6.402, 3.74, 12.014], [2.44, 6.244, 12.731], [7.755, 9.486, 5.718], [6.931, 1.698, 5.494], [5.634, 1.67, 16.377], [4.973, 8.158, 12.587], [6.109, 5.636, 8.126], [7.339, 0.576, 7.854], [6.125, 2.087, 12.011], [2.779, 5.827, 8.732], [5.842, 5.8, 6.539], [6.678, 1.872, 8.621], [9.803, 2.257, 8.299], [6.895, 0.259, 6.296], [4.351, 10.109, 10.126], [3.837, 7.03, 13.048], [9.438, 3.947, 12.228], [10.271, 7.116, 8.511], [10.006, 3.238, 6.98], [1.633, 2.345, 11.527], [2.329, 4.816, 13.514], [5.298, 10.439, 6.298], [6.627, 4.276, 10.464], [2.623, 2.38, 10.254], [10.113, 4.796, 7.426], [2.876, 5.554, 7.132], [8.895, 7.682, 9.17], [3.413, 0.936, 10.356], [7.884, 3.883, 12.692], [5.923, 0.051, 10.342], [9.545, 9.934, 11.569], [5.36, 6.874, 18.707], [8.03, 8.326, 7.965], [3.546, 3.745, 10.318], [1.516, 6.285, 6.547], [9.211, 2.432, 18.718], [0.96, 1.831, 12.944], [4.183, 9.732, 8.464], [7.667, 1.824, 9.981], [0.881, 2.665, 6.331], [4.234, 6.1, 6.408], [9.218, 8.777, 10.318], [1.399, 6.064, 16.096], [4.215, 8.99, 11.303], [3.459, 5.39, 10.125], [3.01, 3.944, 6.938], [10.464, 6.344, 7.087], [6.355, 4.455, 5.724], [4.367, 0.51, 7.501], [6.037, 2.966, 15.446], [9.991, 0.616, 10.387], [6.414, 5.72, 9.707], [2.219, 2.569, 7.25], [7.271, 3.165, 6.138], [9.454, 1.995, 9.832], [4.915, 6.12, 10.282], [9.401, 7.14, 6.081], [5.075, 1.674, 8.404], [9.041, 7.296, 18.85], [9.171, 10.097, 24.078], [5.391, 9.541, 19.498], [2.15, 2.504, 18.105], [5.67, 8.633, 22.685], [0.288, 8.358, 18.781], [2.171, 0.856, 22.498], [2.172, 3.381, 22.686], [7.421, 0.89, 24.454], [0.46, 5.23, 14.514], [4.588, 8.603, 16.798], [3.63, 4.546, 16.478], [7.42, 7.515, 22.974], [3.919, 6.141, 24.446], [8.39, 5.036, 17.466], [7.198, 8.518, 19.406], [2.171, 10.098, 24.079], [3.922, 8.949, 24.506], [9.169, 0.85, 22.495], [5.39, 5.851, 20.44], [7.714, 2.33, 20.889], [7.118, 7.094, 20.814], [7.827, 10.233, 20.088], [9.72, 8.759, 12.709], [8.586, 7.03, 16.712], [3.921, 0.891, 24.449], [2.171, 8.631, 22.687], [3.802, 2.093, 20.814], [5.672, 6.107, 22.493], [2.237, 2.964, 20.061], [3.921, 2.266, 22.979], [9.171, 3.376, 22.69], [5.671, 4.85, 24.075], [7.418, 3.7, 24.504], [3.919, 7.517, 22.976], [3.944, 8.508, 18.683], [7.42, 8.949, 24.501], [1.825, 4.47, 17.273], [3.832, 7.388, 20.764], [0.422, 3.698, 24.504], [2.193, 7.3, 18.59], [5.672, 10.099, 24.078], [9.172, 8.628, 22.686], [0.418, 6.139, 24.454], [9.338, 1.083, 20.274], [0.482, 2.317, 20.834], [9.174, 6.1, 22.494], [2.148, 6.267, 20.369], [2.165, 6.105, 22.496], [3.921, 3.7, 24.504], [7.41, 8.64, 17.446], [2.139, 0.661, 16.642], [0.42, 7.511, 22.98], [1.993, 9.627, 15.339], [6.349, 8.891, 15.692], [1.169, 4.755, 19.262], [0.421, 8.947, 24.506], [7.42, 6.142, 24.446], [0.557, 7.414, 20.722], [2.17, 4.849, 24.078], [7.42, 2.263, 22.98], [9.255, 6.095, 14.961], [2.535, 9.932, 18.133], [0.421, 2.263, 22.978], [5.671, 3.383, 22.684], [10.304, 8.263, 16.783], [8.229, 8.575, 14.916], [10.424, 10.137, 19.408], [5.673, 0.857, 22.497], [9.171, 4.848, 24.078], [0.419, 0.888, 24.45], [6.531, 4.522, 19.571], [2.045, 1.795, 14.106], [3.913, 3.235, 14.327], [9.928, 5.441, 12.496], [5.966, 2.245, 17.848], [8.78, 4.681, 19.844], [0.112, 0.817, 16.208], [5.244, 4.39, 12.836], [6.411, 7.561, 12.262], [3.57, 4.72, 20.233], [4.03, 1.371, 16.109], [8.358, 7.137, 13.133], [6.625, 6.738, 15.894], [5.841, 1.333, 20.001], [5.952, 4.859, 17.175], [9.052, 2.491, 16.573], [10.347, 3.074, 13.302], [0.502, 3.716, 15.98], [5.072, 8.957, 14.014], [3.014, 7.664, 15.409], [10.329, 9.526, 14.838]]}, "structure_after_r2SCAN": {"cell_angstrom": [10.5, 10.5, 30.0], "elements": "O Si O O O O O O O O O O O Si Si Si O O Si Si O O O O Si Si O Si Si O Si O Si O O O O Si O Si Si O O O Si O O O O O Si O O O O O O O Si O Si O Si O O Si Si Si Si O O O O Hf O O O Hf O O O Hf O O Hf O O Hf Hf O O Hf O O O O Hf O O O O Hf Hf O Hf O Hf Hf O Hf O O O Hf O O Hf O O Hf O O O Hf Hf O Hf O O O O Hf Hf O O Hf O O O O O Hf O O O Pm O O Pm O O O O O Eu O Pm Pm Pm O O O Pm Eu", "tags": "10011000111011110011001000001110011011000111110101101001111000011100110012112122211122112221111112212122222121121222112122112111221221122111222111111111111111111111", "positions_angstrom": [[8.06, 0.139, 11.969], [8.002, 7.991, 6.38], [7.133, 3.147, 7.751], [7.844, 6.537, 9.839], [9.606, 3.292, 10.743], [8.863, 3.274, 5.843], [6.727, 7.056, 5.993], [1.797, 2.548, 8.83], [1.332, 7.15, 13.346], [6.416, 0.567, 15.666], [2.412, 5.963, 11.1], [3.029, 1.208, 6.916], [-0.0, 0.781, 12.74], [6.876, 0.899, 11.268], [6.384, 3.746, 12.006], [2.478, 6.252, 12.658], [7.755, 9.486, 5.718], [6.931, 1.698, 5.494], [5.614, 1.858, 16.222], [4.898, 8.207, 12.454], [6.109, 5.636, 8.126], [7.339, 0.576, 7.854], [6.126, 2.098, 11.997], [2.779, 5.827, 8.732], [5.842, 5.8, 6.539], [6.678, 1.872, 8.621], [9.803, 2.257, 8.299], [6.895, 0.259, 6.296], [4.29, 10.115, 10.109], [3.864, 7.03, 13.006], [9.402, 4.063, 12.168], [10.271, 7.116, 8.511], [10.006, 3.238, 6.98], [1.681, 2.476, 11.546], [2.284, 4.863, 13.467], [5.298, 10.439, 6.298], [6.645, 4.256, 10.44], [2.631, 2.414, 10.253], [10.113, 4.796, 7.426], [2.876, 5.554, 7.132], [8.895, 7.682, 9.17], [3.372, 0.95, 10.338], [7.868, 3.907, 12.677], [5.863, 0.041, 10.383], [9.603, 10.063, 11.558], [5.264, 7.178, 18.423], [8.03, 8.326, 7.965], [3.618, 3.726, 10.226], [1.516, 6.285, 6.547], [9.089, 2.72, 18.519], [0.953, 2.071, 12.976], [4.183, 9.732, 8.464], [7.659, 1.79, 9.972], [0.881, 2.665, 6.331], [4.234, 6.1, 6.408], [9.158, 8.729, 10.386], [1.489, 6.382, 15.855], [4.056, 8.946, 11.188], [3.502, 5.366, 10.095], [3.01, 3.944, 6.938], [10.464, 6.344, 7.087], [6.355, 4.455, 5.724], [4.367, 0.51, 7.501], [6.058, 3.219, 15.379], [10.02, 0.595, 10.287], [6.428, 5.707, 9.705], [2.219, 2.569, 7.25], [7.271, 3.165, 6.138], [9.44, 1.998, 9.824], [4.938, 6.116, 10.258], [9.401, 7.14, 6.081], [5.075, 1.674, 8.404], [8.83, 7.515, 18.604], [9.016, 10.385, 23.766], [5.213, 9.83, 19.155], [2.042, 2.838, 17.867], [5.516, 8.922, 22.373], [0.061, 8.568, 18.576], [2.016, 1.144, 22.186], [2.017, 3.67, 22.374], [7.267, 1.178, 24.142], [0.426, 5.492, 14.389], [4.391, 8.731, 16.479], [3.619, 4.73, 16.334], [7.265, 7.803, 22.663], [3.764, 6.429, 24.134], [8.268, 5.19, 17.234], [7.005, 8.794, 19.102], [2.017, 10.387, 23.768], [3.767, 9.237, 24.194], [9.014, 1.139, 22.183], [5.251, 6.176, 20.151], [7.546, 2.612, 20.583], [6.925, 7.437, 20.544], [7.636, 10.512, 19.796], [9.928, 8.965, 12.694], [8.422, 7.193, 16.501], [3.766, 1.179, 24.138], [2.016, 8.92, 22.375], [3.686, 2.402, 20.511], [5.517, 6.396, 22.181], [2.09, 3.254, 19.83], [3.766, 2.554, 22.667], [9.016, 3.665, 22.378], [5.516, 5.138, 23.763], [7.263, 3.989, 24.193], [3.765, 7.805, 22.664], [3.763, 8.784, 18.366], [7.265, 9.237, 24.189], [1.8, 4.843, 17.133], [3.68, 7.673, 20.461], [0.267, 3.986, 24.193], [2.0, 7.6, 18.338], [5.517, 10.388, 23.766], [9.018, 8.916, 22.375], [0.263, 6.427, 24.143], [9.174, 1.316, 20.005], [0.315, 2.581, 20.552], [9.02, 6.388, 22.182], [1.989, 6.558, 20.106], [2.01, 6.393, 22.184], [3.767, 3.988, 24.192], [7.317, 8.919, 17.154], [1.996, 1.084, 16.407], [0.266, 7.8, 22.668], [1.715, 10.015, 15.15], [6.187, 9.05, 15.479], [0.978, 5.039, 19.057], [0.267, 9.236, 24.194], [7.266, 6.43, 24.134], [0.393, 7.702, 20.46], [2.016, 5.137, 23.766], [7.265, 2.552, 22.668], [9.204, 6.325, 14.768], [2.494, 10.284, 17.81], [0.266, 2.551, 22.667], [5.516, 3.671, 22.372], [10.123, 8.459, 16.57], [8.001, 8.727, 14.62], [10.251, 10.376, 19.13], [5.519, 1.145, 22.186], [9.016, 5.136, 23.766], [0.264, 1.176, 24.138], [6.367, 4.819, 19.302], [2.013, 2.065, 14.174], [3.894, 3.49, 14.377], [9.858, 5.578, 12.282], [5.999, 2.314, 17.714], [8.571, 4.71, 19.63], [-0.062, 1.284, 16.095], [5.177, 4.404, 12.741], [6.343, 7.699, 12.058], [3.409, 5.039, 19.865], [3.989, 1.669, 15.954], [8.395, 7.365, 12.83], [6.512, 6.891, 15.785], [5.677, 1.501, 19.807], [5.847, 5.095, 17.036], [8.923, 2.983, 16.416], [10.365, 3.331, 13.292], [0.396, 4.122, 15.925], [4.903, 9.127, 13.795], [2.766, 8.155, 15.042], [9.983, 9.946, 14.863]]}, "notes_on_the_results": {"known_limit": "Where our DFT code holds a lanthanide's 4f shell in the core, it uses pslibrary's PAW files with an added f projector. That projector was set by agreement with VASP, so a repeat in VASP isn't wholly independent. "}, "run_times": ["melt and quench of 2 cells with the learned potential PET-MAD, 64 runs (164 atoms): 1,916 to 7,999 s each on 4 vCPUs (AMD EPYC, Intel Xeon).", "r²SCAN relaxation in VASP, 128 runs (164 atoms): 861 to 7,116 s each on 16 vCPUs (AMD EPYC, Intel Xeon).", "HSE06 single point in VASP, 4 runs (164 atoms): 1,146 to 2,007 s each on 16 vCPUs (AMD EPYC)."]}